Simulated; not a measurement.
{"formula": "Cs2SrCo3F12", "space_group": "C2/m", "property": "effective masses", "method": {"name": "r²SCAN+U without spin–orbit coupling or phonons, as the bare bands' conductivity masses, averaged over each edge's carriers at 300 K", "program": "The DFT code and BoltzTraP2 26.3.1"}, "notes": ["A carrier's mass is the harmonic mean over directions.", "The distance to the next band is the least at one k-point, among the states within 0.1 eV of the edge.", "The masses are averaged over magnetic domains.", "A density-of-states mass is that of one band with both spins which would hold as many carriers.", "The moments are held in their order, which a real crystal may have lost at 300 K. Another order, even of nearly the same energy, can halve or double a heavy mass.", "Values are capped at 50 mₑ. A heavier mass is only rough, and the interpolation's noise can make it far too light.", "These masses can depend strongly on the U, and with the same U two codes differed by a quarter in one of our tests. Real carriers in such a crystal may hop as small polarons, which are left out.", "Coordinates of k are in the reciprocal axes of the conventional cell.", "The remaining notes are on the crystal's structure and ground state.", "In our tests on five chlorides and bromides, the gap in r²SCAN with a U was up to 1.5 eV too narrow. We have tested no fluoride, whose gap may be several eV too narrow.", "r²SCAN+U can choose the wrong magnetic order, or give one to a crystal that really has none.", "With a U, an order of the d orbitals can distort a crystal far more than it really does."], "caution": "Some of these results are doubtful; see the notes after them.", "values": {"electron_mass_mₑ": "over 50", "electron_masses_by_direction_mₑ": {"at 3° from a": "over 50", "along b": "over 50", "at 3° from the normal to the ab plane": "over 50"}, "electron_density_of_states_mass_mₑ": 20, "effective_density_of_conduction_states_at_300_K_per_cm3": 2.3e+21, "conduction_bottom_at": "zone-boundary point k = (0.5, 0.5, −0.5)", "distance_to_the_next_conduction_band_of_its_spin_eV": 0.05, "distance_to_the_conduction_bottom_of_the_other_spin_eV": 0.03, "hole_mass_mₑ": "over 50", "hole_masses_by_direction_mₑ": {"at 17° from the normal to the ab plane": 23, "along b": "over 50", "at 17° from a": "over 50"}, "hole_density_of_states_mass_mₑ": 16, "effective_density_of_valence_states_at_300_K_per_cm3": 1.5e+21, "valence_top_at": "zone-boundary point k = (0.5, 0.5, 0)", "distance_to_the_next_valence_band_of_its_spin_eV": 0.19, "distance_to_the_valence_top_of_the_other_spin_eV": 0.8}, "structure": {"cell": {"a": 12.493, "b": 7.421, "c": 7.645, "beta": 124.88}, "sites": [["Cs", "4i", 0.3931, 0, 0.6238], ["Sr", "2a", 0, 0, 0], ["Co", "2c", 0, 0, 0.5], ["Co", "4e", 0.25, 0.25, 0], ["F", "4i", 0.1012, 0, 0.3708], ["F", "4i", 0.2397, 0, 0.0759], ["F", "8j", 0.1149, 0.207, 0.7015], ["F", "8j", 0.1198, 0.2929, 0.0399]], "relaxed_in": "r²SCAN+U (U = 2.3 eV on Co)", "starting_structure": "a calculated one from the Alexandria database"}, "ground_state": {"method": "r²SCAN+U", "program": "dft", "energy_above_hull_meV_per_atom": 14, "magnetic_order": "ferrimagnetic", "kind_of_order_is_decided_in_this_method": false}, "notes_on_the_results": {"notes": ["Electrons, whose edge lies at the zone-boundary point k = (0.5, 0.5, −0.5): 55 mₑ at 3° from a, 65 along b and 330 at 3° from the normal to the ab plane, with a harmonic mean of 82. Their density-of-states mass, that of one band with both spins which would hold as many carriers as all their valleys do, is 20.4 mₑ. At the edge's own wavevector, the next band of its spin lies 0.14 eV higher. Among the states within 0.1 eV of the edge, that vertical distance falls to about 0.05 eV. The other spin's edge lies about 0.03 eV higher.", "Holes, whose edge lies at the zone-boundary point k = (0.5, 0.5, 0): 23.1 mₑ at 17° from the normal to the ab plane, 71 along b and 7900 at 17° from a, with a harmonic mean of 52. Their density-of-states mass, that of one band with both spins which would hold as many carriers as all their valleys do, is 15.5 mₑ. At the edge's own wavevector, the next band of its spin lies 0.24 eV lower. Among the states within 0.1 eV of the edge, that vertical distance falls to about 0.19 eV. The other spin's edge lies about 0.80 eV lower.", "HSE06 puts the valence top at zone-boundary point k = (0.5, 0.5, −0.5), so the holes' masses may differ from these.", "The gap of these bands, 0.54 eV, is well under HSE06's, 1.50, but HSE06 can overstate the gaps of such compounds, so either may be the nearer.", "The real crystal may be a metal, without these band edges.", "The remaining notes are on the crystal's structure and ground state.", "The crystal's relaxation moved far from the starting structure.", "The crystal's relaxation began in space group R-3m with 18 atoms in the primitive cell, and didn't keep that symmetry.", "The magnetic order is undecided, since the lowest states are too close to rank with confidence."], "on_the_method": {"known_error": "We have no test on magnets or on bands as narrow as its electrons' and holes', whose masses depend strongly on the functional and the U, and whose real carriers often hop as small polarons."}}, "run_times": {"this_property": ["r²SCAN+U single point with band energies, 5 runs (18 atoms, 128 k-points, spin-polarised): from 46 s (bands at 1 k-point) to 98 s (bands at 320 k-points) on 16 vCPUs (Intel Xeon), summing to 5.8 min.", "BoltzTraP2, band interpolation and Boltzmann transport (18 atoms, 6 bands, 112 irreducible k-points): 6 s on 4 vCPUs (AMD EPYC).", "Together these used 94 vCPU-minutes."]}}